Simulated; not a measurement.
{"formula": "CsCeSiSe4", "space_group": "P2_12_12_1", "property": "magnetic ground state among collinear orders", "method": {"name": "r²SCAN+rVV10", "program": "dft", "known_error": "On compounds of Ce, Yb and the actinides in our tests, it told rightly whether a magnet has a net moment or is an antiferromagnet in 29 of 41, and gave moments to 30 of 43 that have no magnetic order. Its competing phases and elements may have used any of our builds. Put on one zero, their energies agreed within 0.13 meV per atom in nine of ten, but about one magnetic run in fifty ended in another state."}, "notes": ["The moments are spins alone, and a site's is that within a sphere whose radius is about 0.4 of its atom's shortest bond.", "r²SCAN leaves the 4f electron of trivalent Ce at the Fermi level, which can make an insulator a metal. A partly filled 4f shell has several states in r²SCAN, and a calculation can end in one that is up to 0.1 eV per atom above the lowest.", "The moment on Ce is the spin alone, without the orbital moment, which opposes the spin and is usually larger."], "caution": "Some of these results are doubtful; see the notes after them.", "values": {"magnetic_order": "ferromagnetic", "kind_of_order_is_decided_in_this_method": false, "net_moment_μB_per_formula_unit": 1.0, "magnetisation_T": 0.054, "site_moments_μB": {"Ce": 1.01}, "list_of_orders": [{"order": "spins opposed in none of the Ce–Ce pairs at 4.59 Å, none at 5.34 Å and half at 9.16 Å", "energy_meV_per_magnetic_atom": -2.5}, {"order": "spins opposed in all of the Ce–Ce pairs at 4.59 Å, all at 5.34 Å and half at 9.16 Å", "energy_meV_per_magnetic_atom": -2.1}, {"order": "parallel spins", "energy_meV_per_magnetic_atom": 0}, {"order": "spins opposed in none of the Ce–Ce pairs at 4.59 Å, none at 5.34 Å and all at 9.16 Å", "energy_meV_per_magnetic_atom": 0.0}]}, "structure": {"cell": {"a": 6.703, "b": 7.066, "c": 18.278}, "sites": [["Cs", "4a", -0.0024, 0.0081, 0.0329], ["Ce", "4a", 0.2084, 0.5198, 0.7256], ["Si", "4a", 0.214, 0.0169, 0.3383], ["Se", "4a", 0.0519, 0.5135, 0.087], ["Se", "4a", 0.067, 0.7438, 0.8604], ["Se", "4a", 0.1037, 0.2525, 0.8533], ["Se", "4a", 0.1228, 0.0594, 0.2196]], "relaxed_in": "r²SCAN+rVV10", "starting_structure": "a calculated one from the Materials Project"}, "ground_state": {"method": "r²SCAN+rVV10", "program": "dft", "energy_above_hull_meV_per_atom": 0}, "notes_on_the_results": {"notes": ["By their coarse meshes of k-points, the list's energies can be several meV off.", "The magnetic order is undecided, since the lowest states are too close to rank with confidence. One of them has opposed spins and no net moment, and the values are for another.", "This is the lowest state found from 16 collinear starts. The list's distances and energies, per Ce, are from rougher runs with fewer k-points, on the structure relaxed from parallel spins. With the full k-points, and relaxed only where that promised a gain, the best other state lies within 0.1 meV per Ce of it. The list leaves out further states, from +0.2 up.", "Beside the open 4f shell of trivalent Ce, the gap in r²SCAN+rVV10 usually opens at the 4f levels, and one of this size was typically a third of HSE06's in our tests."]}}